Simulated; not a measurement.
{"material": "amorphous Zr₉₁Y₉ oxide", "family": "amorphous high-κ oxides", "design": {"base": "Zr", "second": "Y", "second_percent": 9, "third": null, "third_percent": 0, "fourth": null, "fourth_percent": 0, "nitrogen": 0}, "nominal_atomic_percent": {"O": 66.16, "Y": 3.05, "Zr": 30.8}, "method": "The learned potential PET-MAD-S 1.6 cooled 6 melts of about 100 atoms (starting temperature 3700 to 4200 K) at 80 to 92 K/ps, with its pressure corrected to DFT's, to 45% of their starting temperature, and then to 300 K in a few ps. r²SCAN+rVV10 then relaxed each glass's atoms and volume at 0 K. Springs kept the hot anions from pairing. So fast a quench leaves more disorder than a real glass has, and the composition may really crystallise or unmix. VASP then calculated the cells in r²SCAN+rVV10 at one k-point, without spin. A learned potential proposes how the ions follow a strain or a field, and directions in which it slides are pinned. That can leave one cell's modulus a fifth too high. The moduli are Voigt's averages, an upper bound. Neighbours are counted within 1.32 times the cation's usual distance to its three nearest anions, and their means are over the cations. The mean bond length averages each kind of bond's median. The formation energy is from the elements' crystals and molecules, with no correction. The electrons' responses are plain r²SCAN's. The spectrum is of independent electrons on a finer mesh, with the empty bands raised by HSE06's shift. Tauc's line is fitted where α is 30,000 to 200,000 per cm, and no gap is given where it ends well below the cells' lowest transitions. The index is at 633 nm, from ε∞ in a finite field, with that spectrum's dispersion.", "check_against_measurements": {"summary": "Against measurements on dense films and bulk glasses of oxides and oxynitrides, this method's mean error, and its root-mean-square error in a change, were: density 1% low and 5% (45 cases); Young's modulus 18% low and 21% (29 cases); index 1% high and 3% (34 cases); dielectric constant κ 3% low and 37% (76 cases); Tauc gap 13% low and 23% (31 cases, and 1 with no value). Over amorphous materials of all sorts, they were 1% high and 2% for 50 bond lengths, and 1% high and 13% for 53 coordination numbers. No formation energy or thermal conductivity was compared.", "properties": {"density": {"bar": "met", "least_change_taken_as_resolved": "12%"}, "Young's modulus": {"bar": "missed, with an error in a change of 21% (23% among films), against a bar of 11% and 64% for predicting no change", "least_change_taken_as_resolved": "26%"}, "refractive index": {"bar": "missed, with an error in a change of 4.1% among films, against a bar of 3.5% and 19% for predicting no change", "least_change_taken_as_resolved": "7%"}, "dielectric constant κ": {"bar": "missed, with an error in a change of 37% (45% among films), against a bar of 15% and 90% for predicting no change", "least_change_taken_as_resolved": "57%"}, "Tauc gap": {"bar": "missed, with an error in a change of 23%, against a bar of 9% and 39% for predicting no change", "least_change_taken_as_resolved": "26%"}, "mean bond length": {"bar": "missed, with an error in a change of 2.7% among films, against a bar of 2% and 22% for predicting no change", "least_change_taken_as_resolved": "4%"}, "mean coordination number": {"bar": "missed, with an error in a change of 13% (15% among films), against a bar of 10% and 69% for predicting no change", "least_change_taken_as_resolved": "17%"}}}, "known_limit": "In the comparison with measurements, five of nine films with much La or Zr had a calculated κ of 1.6 to 1.8 times the measured one, though two of LaLuO₃ had a third too little. So a rise in κ that comes from adding either may not be real.", "density_g_per_cm3": {"mean": 5.606, "standard_error": 0.077, "cells": 6}, "youngs_modulus_gpa": {"mean": 155.068, "standard_error": 3.983, "cells": 5}, "refractive_index": {"mean": 2.192, "standard_error": 0.021, "cells": 4}, "static_dielectric_constant": {"mean": 25.69, "standard_error": 2.205, "cells": 4}, "tauc_gap_ev": {"mean": 5.088, "standard_error": 0.061, "cells": 4}, "mean_coordination": {"mean": 6.723, "standard_error": 0.087, "cells": 6}, "mean_bond_length_angstrom": {"mean": 2.159, "standard_error": 0.006, "cells": 6}, "formation_energy_ev_per_atom": {"mean": -3.696, "standard_error": 0.005, "cells": 6}, "neighbours": {"O": {"Y": {"number": 0.332, "median_distance_angstrom": 2.319}, "Zr": {"number": 3.106, "median_distance_angstrom": 2.142}}, "Y": {"O": {"number": 7.278, "median_distance_angstrom": 2.319}}, "Zr": {"O": {"number": 6.668, "median_distance_angstrom": 2.142}}}, "spectrum": {"note": "Near and below the gap it includes the defect states that so fast a quench leaves.", "photon_energy_ev": [4.1, 4.6, 5.1, 5.6, 6.1, 6.6, 7.1, 7.6, 8.1], "epsilon_2": [0.0, 0.0, 0.05, 0.493, 1.769, 3.622, 5.159, 5.889, 6.072]}, "notes_on_the_results": {"remarks": ["Cell 4 gave no elastic constants. They came out unstable, which this method's noise can cause.", "HSE06's highest filled and lowest empty levels at Γ, which may be a defect's, lie 5.11, 4.88, 4.88, 5.10 eV apart in the cells. It puts the six levels on each side of the gap 1.13 eV further apart, on average, than r²SCAN does.", "Tauc's line is fitted to the cells' mean r²SCAN spectrum of independent electrons, raised by that much, where α is 30,000 to 200,000 cm⁻¹. α first reaches 10,000 cm⁻¹ at 5.25 eV and 100,000 cm⁻¹ at 5.85 eV.", "The cells' own indices are 2.146, 2.240, 2.209, 2.173, and those cells' mean density is 5.558 g/cm³."]}, "run_times": ["melt and quench on the learned potential PET-MAD-S 1.6, 6 runs (98 to 103 atoms): 7,035 to 7,481 s each on 4 vCPUs (AMD EPYC).", "r²SCAN+rVV10 relaxation in VASP, 6 runs (98 to 103 atoms): 426 to 1,625 s each on 16 vCPUs (AMD EPYC).", "r²SCAN response to a field in VASP, 4 runs (98 to 103 atoms): 944 to 2,523 s each on 16 vCPUs (AMD EPYC, Intel Xeon).", "r²SCAN+rVV10 force constants in VASP, 4 runs (98 to 103 atoms): 321 to 1,141 s each on 16 vCPUs (AMD EPYC, Intel Xeon).", "r²SCAN+rVV10 elastic constants in VASP, 5 runs (98 to 103 atoms): 701 to 1,173 s each on 16 vCPUs (AMD EPYC, Intel Xeon).", "HSE06 levels in VASP, 4 runs (98 to 103 atoms): 196 to 600 s each on 16 vCPUs (AMD EPYC, Intel Xeon).", "r²SCAN optical spectrum in VASP, 4 runs (98 to 103 atoms): 512 to 1,043 s each on 16 vCPUs (AMD EPYC, Intel Xeon).", "r²SCAN+rVV10 elastic constants in VASP, with no result: 879 s on 16 vCPUs (AMD EPYC)."]}